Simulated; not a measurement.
{"formula": "Ho4NiGa12", "space_group": "Im-3m", "property": "surface energy and work function", "of": {"face": "(1 1 1)", "terminations": ["3 Ga, with Ho4Ga6 at 0.19 Å beneath it as cut", "Ni, with 3 Ga at 1.04 Å beneath it as cut"]}, "method": {"name": "r²SCAN on a slab", "program": "our DFT code", "known_error": "In our r²SCAN tests, work functions were 0.2 eV too low on average and up to 0.7 (37 faces of 16 crystals), and five elements' mean surface energies within 21% of measurement; compounds' are untested."}, "notes": ["The slab has no spin, so any moment that Ni would take up at the face is left out.", "The surface stress is rough: in our test on one face of a metal, it went from 0.8 to 1.9 N/m with the mesh and the thickness.", "The cut breaks 19.3 Ho–Ga (3.00 to 3.01 Å), 14.5 Ga–Ga (2.78 to 3.00 Å) and 2.4 Ni–Ga (2.44 Å) bonds per nm², for the two new faces together.", "The slab's two sides differ, so its energy and stress are their means, and any pair of numbers is in the order of the terminations.", "The slab is bare and stoichiometric. A learned potential (PET-OMat) chose its cut and starting positions, from which r²SCAN relaxed it, with its middle held. A reconstruction may have been missed, and no other thickness was tried.", "The remaining notes are on the crystal's structure and ground state.", "Ho is calculated as trivalent, with its 4f electrons held in the core, so their moment and levels are left out. Its PAW file is pslibrary's, regenerated with an added f projector that was set by agreement with VASP."], "structure": {"cell": {"a": 8.475}, "sites": [["Ho", "8c", 0.25, 0.25, 0.25], ["Ni", "2a", 0, 0, 0], ["Ga", "12d", 0.25, 0, 0.5], ["Ga", "12e", 0.2878, 0, 0]], "relaxed_in": "r²SCAN", "starting_structure": "a calculated one from the Materials Project", "slab": {"atoms": 85, "thickness_A": 12.2, "surface_cell": {"a": 11.99, "b": 11.99, "gamma": 60.0}}}, "values": {"mean_surface_energy_J_per_m2": 1.18, "work_function_eV": [4.19, 4.34], "mean_tensile_surface_stress_averaged_over_directions_N_per_m": 2.1, "outer_atoms_move_out_from_slab_middle_A": [{"Ga": 0.09}, {"Ni": -0.82}]}, "ground_state": {"method": "r²SCAN", "program": "our DFT code", "energy_above_hull_meV_per_atom": 4, "magnetic_order_without_4f_moments": "none"}, "run_times": {"this_property": ["The learned potential PET-OMat, first guess at the structure, which DFT may not use (17 atoms): 8 s on 4 vCPUs (Intel Xeon).", "The learned potential PET-OMat, screening and relaxations of candidate slabs, 3 runs (at most 112 atoms): from 48 s (1 face) to 3.0 min (8 faces) on 16 vCPUs, summing to 4.7 min.", "Our DFT code, r²SCAN relaxation in a fixed cell, 5 runs (cell with vacuum): from 85 s (34 atoms, 25 k-points, 5 steps) to 13 min (102 atoms, 15 k-points, 7 steps) on 16 vCPUs (Intel Xeon), summing to 22 min.", "Our DFT code, r²SCAN single point, 10 runs: from 42 s (17 atoms, 704 k-points) to 14 min (102 atoms, 28 k-points, cell with vacuum) on 16 vCPUs (Intel Xeon), summing to 32 min.", "Together these used 16 vCPU-hours.", "These runs were for 5 cuts of its faces together."]}}